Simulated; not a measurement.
{"formula": "MnFeV4O12", "space_group": "C2", "property": "effective masses", "method": {"name": "r²SCAN+U without spin–orbit coupling or phonons, as the bare bands' conductivity masses, averaged over each edge's carriers at 300 K", "program": "The DFT code and BoltzTraP2 26.3.1"}, "notes": ["A carrier's mass is the harmonic mean over directions.", "The distance to the next band is the least at one k-point, among the states within 0.1 eV of the edge.", "A density-of-states mass is that of one band with both spins which would hold as many carriers.", "The moments are held in their order, which a real crystal may have lost at 300 K. Another order, even of nearly the same energy, can halve or double a heavy mass.", "These masses can depend strongly on the U, and with the same U two codes differed by a quarter in one of our tests. Real carriers in such a crystal may hop as small polarons, which are left out.", "Coordinates of k are in the reciprocal axes of the conventional cell.", "The remaining notes are on the crystal's structure and ground state.", "In our tests on oxides, the gap in r²SCAN with a U missed measured ones by 0.5 eV on average, and was about as often too wide as too narrow.", "r²SCAN+U can choose the wrong magnetic order, or give one to a crystal that really has none."], "caution": "Some of these results are doubtful; see the notes after them.", "structure": {"cell": {"a": 10.046, "b": 9.096, "c": 5.819, "beta": 110.56}, "sites": [["Mn", "2a", 0, -0.0004, 0], ["Fe", "2b", 0, 0.8239, 0.5], ["V", "4c", 0.2008, 0.5004, 0.4911], ["V", "4c", 0.2025, 0.3221, 0.9941], ["O", "4c", 0.1189, 0.8346, 0.8891], ["O", "4c", 0.1198, 0.9904, 0.399], ["O", "4c", 0.1374, 0.4165, 0.1986], ["O", "4c", 0.1404, 0.4039, 0.6992], ["O", "4c", 0.1437, 0.6714, 0.4689], ["O", "4c", 0.1508, 0.1493, 0.9745]], "relaxed_in": "r²SCAN+U (U = 1.7 eV on Mn, 2.5 eV on Fe and 1 eV on V)", "starting_structure": "a calculated one from the Materials Project"}, "values": {"electron_mass_mₑ": 5.1, "electron_masses_by_direction_mₑ": {"at 12° from [10−1]": 2.9, "at 19° from [101]": 7.0, "along b": 9.9}, "electron_density_of_states_mass_mₑ": 4.7, "effective_density_of_conduction_states_at_300_K_per_cm3": 2.6e+20, "conduction_bottom_at": "near k = (0.76, 0.02, −0.32)", "distance_to_the_next_conduction_band_of_its_spin_eV": 0.0, "distance_to_the_conduction_bottom_of_the_other_spin_eV": 0.08, "hole_mass_mₑ": 24, "hole_masses_by_direction_mₑ": {"along a": 19, "along b": 23, "normal to the ab plane": 37}, "hole_density_of_states_mass_mₑ": 12, "effective_density_of_valence_states_at_300_K_per_cm3": 1e+21, "valence_top_at": "zone-boundary point k = (1, 0, −0.5)", "distance_to_the_next_valence_band_of_its_spin_eV": 2.0, "distance_to_the_valence_top_of_the_other_spin_eV": 0.58}, "ground_state": {"method": "r²SCAN+U", "program": "dft", "energy_above_hull_meV_per_atom": 8, "magnetic_order": "ferromagnetic"}, "notes_on_the_results": {"on_the_method": {"known_error": "We have no test on magnets or on bands as narrow as its electrons' and holes', whose masses depend strongly on the functional and the U, and whose real carriers often hop as small polarons."}}, "run_times": {"this_property": ["r²SCAN+U single point with band energies, 6 runs (18 atoms, 192 k-points, spin-polarised): from 28 s (bands at 2 k-points) to 1.7 min (bands at 288 k-points) on 16 vCPUs (AMD EPYC), summing to 7.0 min.", "BoltzTraP2, band interpolation and Boltzmann transport (18 atoms, 9 bands, 439 irreducible k-points): 8 s on 4 vCPUs (AMD EPYC).", "Together these used 1.9 vCPU-hours."]}}